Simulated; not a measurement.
{"formula": "Ba7SrTi8O24", "space_group": "I4mm", "property": "barrier to an ion's migration", "of": {"ion": "Ba", "charge": 2, "mechanism": "vacancy", "path": "the easiest"}, "method": {"name": "r²SCAN in a supercell, on paths from nudged elastic bands in the learned potential PET-MAD", "program": "The DFT code, with UPET 0.3.1 and ASE 3.30 for the paths", "known_error": "For doubly charged ions in crystals without moments we have compared only four barriers with measurements, which plain r²SCAN missed by 0.1 to 0.3 eV, three of them too low; the highest of those barriers is about 2.7 eV."}, "notes": ["The barrier is the least energy, above the lowest form of one isolated vacancy, at which the hops that were found join into an endless path. The energy to make the vacancy, its binding to other defects, and zero-point motion are left out.", "The supercell has 80 atoms and repeats every 9.9 Å, with the crystal's lattice held. The vacancy is made by removing Ba²⁺, against a uniform background charge, so no polaron goes with it.", "The potential's own values and the size corrections come from structures that the learned potential PET-MAD relaxed and DFT didn't. The potential was trained on r²SCAN, and has no notion of charge.", "Each energy has its own size correction, for the strain between the defect and its periodic copies, which the potential finds in a cell of 320 atoms. By a sum over point charges, the charge's interaction with its copies makes the barrier too high by about 0.6 eV divided by the static permittivity, which wasn't calculated.", "An element's sites are numbered in the order in which the structure lists them.", "Fixed settings of the search for hops, unless a run says otherwise: BFGS relaxes the defect's forms to 0.015 eV/Å or for 150 steps, whichever comes first. A band starts with 5 to 9 images between its ends, and has springs of 1 eV/Å² and the improved tangent. FIRE moves it to 0.3 eV/Å or for 25 steps, and then, with its top image climbing and looser limits for the others, to 0.04 eV/Å or for 80 steps. A band that passes a resting place is split there. A top image that hasn't settled is then moved on its own, by BFGS. A hop is given up if its ends relax to other places, if over 0.12 eV/Å is left on its top image, or if an atom jumps over 2.2 Å between images. In a larger cell BFGS relaxes each form and saddle to 0.01 eV/Å or for 110 steps, with a saddle kept from moving along its band. Any band still running 120 minutes into the search is stopped, and so is any relaxation at 180 minutes.", "Fixed settings of DFT's correction of a hop: it takes up to 10 quasi-Newton steps, which start from the potential's force constants and move no atom over 0.2 Å. They end once the next is predicted to change the energy by under 0.02 eV, or 0.06 after the last that is allowed, and that change is added. A saddle whose first forces reach 0.15 eV/Å (rms) is also tested by a step off it, if any step is left.", "The remaining notes are on the crystal's structure and ground state.", "The gap in r²SCAN is typically 20 to 30% too narrow, by our tests."], "caution": "Some of these results are doubtful; see the notes after them.", "values": {"barrier_eV": 4.3, "path_crosses_the_crystal": "in the ab plane", "hops_calculated_in_DFT": [{"between": "Ba5 and Ba3", "length_Å": 3.96, "direction": "along a", "saddle_above_the_lowest_form_eV": 4.3}, {"between": "Ba2 and Ba4", "length_Å": 3.96, "direction": "along a", "saddle_above_the_lowest_form_eV": 4.36}, {"between": "Ba5 and Ba1", "length_Å": 3.96, "direction": "along a", "saddle_above_the_lowest_form_eV": 4.38}], "energy_above_the_lowest_form_eV": {"Ba2": 0.0, "Ba5": 0.04, "Ba4": 0.07, "Ba3": 0.1, "Ba1": 0.12}, "neighbours_of_the_moving_ion": {"at_the_limiting_saddle": "4 O at 2.36 to 2.49 Å and 4 Ti at 3.00 to 3.19 Å", "nearest_other_atom_there": "O at 3.17 Å", "nearest_O_there_had_they_not_moved": "1.77 to 2.33 Å", "nearest_O_when_it_is_on_its_lattice_site": "12 at 2.79 to 2.91 Å"}, "size_correction_in_the_barrier_eV": -0.09, "by_the_learned_potential_alone": {"barrier_eV": 4.37, "energies_along_the_limiting_hop_without_size_correction_eV": [0.04, 0.64, 2.14, 3.69, 4.46, 3.74, 2.17, 0.67, 0.08], "limiting_hop_bows_by_Å": 0.2}}, "structure": {"cell": {"a": 7.928, "c": 16.353}, "sites": [["Ba", "2a", 0, 0, 0], ["Ba", "2a", 0, 0, 0.2486], ["Ba", "2a", 0, 0, 0.4981], ["Ba", "4b", 0, 0.5, 0.2488], ["Ba", "4b", 0, 0.5, 0.499], ["Sr", "2a", 0, 0, 0.7528], ["Ti", "8c", 0.2482, 0.2482, 0.6292], ["Ti", "8c", 0.2489, 0.2489, 0.8774], ["O", "8c", 0.2455, 0.2455, 0.7406], ["O", "8c", 0.2494, 0.2494, 0.9894], ["O", "8d", 0.2466, 0, 0.8671], ["O", "8d", 0.2481, 0, 0.6189], ["O", "8d", 0.251, 0, 0.1201], ["O", "8d", 0.2511, 0, 0.3679]], "relaxed_in": "r²SCAN", "starting_structure": "an ordered model of a disordered alloy, made by putting other elements into a structure from the Materials Project or the Crystallography Open Database and relaxing it with the learned potential PET-OMat"}, "ground_state": {"method": "r²SCAN", "program": "dft", "energy_above_hull_meV_per_atom": 4, "magnetic_order": "none"}, "notes_on_the_results": {"notes": ["In PET-MAD the perfect supercell is slightly unstable: relaxed from small random shifts, its atoms end up to 0.08 Å from their sites, and its energy falls by 1.0 meV per atom, or 0.08 eV in all. The hops are those of the distorted supercell, with one of each kind standing for the rest.", "As the potential relaxes it, without DFT, the vacancy is lowest at Ba2. It is 0.03 eV higher at Ba4, 0.03 eV higher at Ba5, 0.08 eV higher at Ba3 and 0.10 eV higher at Ba1.", "On the potential's vacancy and saddle, r²SCAN found forces of 0.09 eV/Å (rms). Relaxing them in r²SCAN moved atoms by up to 0.04 Å. That took 1 step for the vacancy and 1 step for the saddle.", "No barrier is given for all three directions, since the search in the learned potential found no path in all three directions among the hops of up to 6.3 Å that it screened. It dropped 13 of those, for lying over about 5 eV halfway or for sliding to another resting place. Longer hops weren't tried.", "The potential's own barrier is rough, as any over 3 eV is, since a potential learns few cells that are so squeezed.", "In the supercell the potential has 4.46 eV for the saddle that limits its own easiest path, and on the same structures, with no atom moved, a second potential, PET-OMat, has 4.46 eV.", "The search follows a limited number of forms and hops, and can miss a lower path. Of 16 candidate hops, 3 were followed to a saddle."]}, "run_times": {"this_property": ["The learned potential PET-MAD, relaxations and nudged elastic bands for a vacancy's hops (79 atoms, at least 3 paths, minima and saddles relaxed again with 319 atoms): 7.2 min on 16 vCPUs (AMD EPYC).", "The learned potential PET-MAD, finite-difference Hessian to precondition DFT's steps, 8 runs (79 atoms): 80 s to 1.9 min each on 4 vCPUs (AMD EPYC), summing to 13 min.", "r²SCAN single point, 16 runs (79 atoms, 1 k-point, charged cell): 16 to 42 s each on 4 vCPUs (AMD EPYC), summing to 7.7 min.", "Together these used 3.3 vCPU-hours."]}}